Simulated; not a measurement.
{"formula": "CsInAl2Cl8", "space_group": "R-3", "property": "Bader charges", "method": {"name": "r²SCAN+rVV10, with Bader's analysis of the density", "program": "our DFT code", "known_error": "In our tests on over 100 crystals, our DFT code's and VASP's mean charges of an element differed by 0.01 e in the median, and by about 0.3 e at most, in perchlorates, where our DFT code's match a calculation with all the electrons."}, "notes": ["A Bader charge is not an oxidation state: in a salt it's usually smaller, and in an alloy it also counts how the atoms share the space.", "Our own script averages the atoms' charges, and gives any maximum of the density on a bond between two like atoms of a non-metal or metalloid to those atoms.", "The remaining notes are on the crystal's structure and ground state.", "The gap of a halide in r²SCAN+rVV10 is typically 25 to 35% too narrow, by our tests."], "structure": {"cell": {"a": 6.695, "c": 27.836}, "sites": [["Cs", "3a", 0, 0, 0], ["In", "3b", 0, 0, 0.5], ["Al", "6c", 0, 0, 0.2559], ["Cl", "6c", 0, 0, 0.333], ["Cl", "18f", 0.0047, 0.4011, 0.4367]], "relaxed_in": "r²SCAN+rVV10", "starting_structure": "a calculated one from the Alexandria database"}, "values": {"mean_charges_e": {"Cs": 0.89, "In": 0.85, "Al": 2.46, "Cl": -0.83}, "mean_basin_volumes_Å3": {"Cs": 37.3, "In": 32.2, "Al": 4.5, "Cl": 35.1}}, "ground_state": {"method": "r²SCAN+rVV10", "program": "our DFT code", "energy_above_hull_meV_per_atom": 10, "magnetic_order": "none"}, "run_times": {"this_property": ["Our DFT code, r²SCAN+rVV10 single point with Bader charges (12 atoms, 108 k-points): 38 s on 4 vCPUs (Intel Xeon)."]}}